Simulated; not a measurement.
{"formula": "EuCmV2O8", "space_group": "I-4m2", "property": "magnetic ground state among collinear orders", "method": {"name": "r²SCAN", "program": "dft", "known_error": "On compounds of Ce, Yb and the actinides in our tests, it told rightly whether a magnet has a net moment or is an antiferromagnet in 29 of 41, and gave moments to 30 of 43 that have no magnetic order."}, "notes": ["The moments are spins alone, and a site's is that within a sphere whose radius is about 0.4 of its atom's shortest bond.", "Nearly all the compounds of Cm from which the hull is built are copies of like elements' compounds, so a missing competing phase is likelier than usual.", "r²SCAN puts Eu's filled 4f levels too high, which narrows the gap of a compound of divalent Eu or closes it, and its volume can be 5% too small. It also binds trivalent Eu too weakly, by about 0.6 eV for each Eu atom beyond its usual error, in our test against measurement.", "Beside the open 4f shell of trivalent Ce, Eu or Yb, the gap in r²SCAN usually opens at the 4f levels, and was 4 to 8 times too narrow in our tests on five oxides."], "caution": "Some of these results are doubtful; see the notes after them.", "structure": {"cell": {"a": 7.276, "c": 6.392}, "sites": [["Eu", "2a", 0, 0, 0], ["Cm", "2c", 0, 0.5, 0.25], ["V", "2b", 0, 0, 0.5], ["V", "2d", 0, 0.5, 0.75], ["O", "8i", 0.1812, 0, 0.6702], ["O", "8i", 0.3183, 0, 0.0804]], "relaxed_in": "r²SCAN", "starting_structure": "a guess, made by putting other elements into another crystal's structure, with its cell estimated from like compounds, by learned potentials and a fit to DFT's volumes"}, "values": {"magnetic_order": "antiferromagnetic", "kind_of_order_is_decided_in_this_method": true, "net_moment_μB_per_formula_unit": 0.0, "site_moments_μB": {"Eu": [5.97, -5.97], "Cm": [6.4, -6.4]}, "list_of_orders": [{"order": "the ground state's order (spins opposed in half of the Cm–Cm pairs at 6.05 Å, none at 6.40 Å and half of the Cm–Eu pairs at 3.97 Å)", "energy_meV_per_magnetic_atom": -74}, {"order": "spins opposed in half of the Cm–Cm pairs at 6.05 Å, all at 6.40 Å and 1/4 of the Cm–Eu pairs at 3.97 Å", "energy_meV_per_magnetic_atom": -7.8}, {"order": "parallel spins", "energy_meV_per_magnetic_atom": 0}, {"order": "spins opposed in all of the Cm–Cm pairs at 6.05 Å, none at 6.40 Å and half of the Cm–Eu pairs at 3.97 Å", "energy_meV_per_magnetic_atom": 7.6}, {"order": "Cm opposed to Eu (spins opposed in none of the Cm–Cm pairs at 6.05 Å, none at 6.40 Å and all of the Cm–Eu pairs at 3.97 Å)", "energy_meV_per_magnetic_atom": 77}]}, "ground_state": {"method": "r²SCAN", "program": "dft", "energy_above_hull_meV_per_atom": 4}, "notes_on_the_results": {"notes": ["By their coarse meshes of k-points, the list's energies can be several meV off.", "Its Eu has a moment of about 6 μB, which marks it as trivalent, or nearly so. The real trivalent ion has no moment in its ground state, since its orbital moment, which is left out here, cancels its spin. r²SCAN also puts its one empty majority-spin 4f level at or just above the Fermi level, which closes any real gap or makes it far too narrow.", "Cm spins are opposed in half of the Cm–Cm pairs at 6.06 Å and in none at 6.39 Å. Eu spins are opposed in half of the Eu–Eu pairs at 6.06 Å and in none at 6.39 Å. The spins form (110) layers 2.6 Å apart, two up and two down.", "This is the lowest state found from six collinear starts. The list's distances and energies, per Eu or Cm atom, are from rougher runs with fewer k-points, on the structure relaxed from parallel spins. With the two compared states relaxed and with the full k-points, this state lies 3.2 meV per Eu or Cm atom below parallel spins. The list leaves out further states, from +29 up. In the list, the states at +7.6 and +77 are metals.", "In its magnetic order, a distortion strains the crystal by up to 0.3% and shifts atoms by up to 0.03 Å, which is averaged out in the structure that is given. Before that averaging, Eu has 8 O at 2.35 to 2.50 Å.", "The list's differences are far larger than the final runs', so its states probably have other fillings of the orbitals, and those differences aren't couplings of the spins.", "Its bands and formation energy have no values with spin–orbit coupling, since the run with it ended with other moments than the run without, which may or may not be the coupling's doing.", "The sizes of their spin moments in μB with the coupling, and in brackets without it, are: Eu 1.94 to 5.98 (5.95), Cm 6.20 (6.41), net 2.05 (0.00) per formula unit."]}}